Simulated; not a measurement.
{"formula": "Ba4Ti2IrO10", "space_group": "Cmce", "property": "refractive index and optical absorption", "method": {"name": "r²SCAN by independent particles, moved to HSE06's gap, without excitons, local fields, phonons or spin–orbit coupling", "program": "dft", "known_error": "We have no test on magnets, and in our tests on 54 other crystals with direct gaps over 1.2 eV, it missed the refractive index measured below the gap by 3% on average."}, "notes": ["Spin–orbit coupling, which is left out, may change the gap and this spectrum.", "The onsets share the error of HSE06's gap. In our one test on a magnet of a 4d or 5d metal HSE06's gap was about 2 eV wider than the measured one, and in 44 magnetic insulators of 3d metals it missed by 0.7 eV on average.", "The remaining notes are on the crystal's structure and ground state.", "The magnetic orders were compared without spin–orbit coupling, which is strong on Ir, and can change which is lowest.", "r²SCAN can choose the wrong magnetic order, or give one to a crystal that really has none."], "caution": "Some of these results are doubtful; see the notes after them.", "structure": {"cell": {"a": 5.811, "b": 13.402, "c": 13.032}, "sites": [["Ba", "8f", 0, 0.0312, 0.3603], ["Ba", "8f", 0, 0.2368, 0.1059], ["Ti", "8f", 0, 0.1359, 0.8458], ["Ir", "4a", 0, 0, 0], ["O", "8e", 0.25, 0.3807, 0.25], ["O", "8f", 0, 0.0363, 0.1479], ["O", "8f", 0, 0.2307, 0.3471], ["O", "16g", 0.226, 0.1103, 0.9624]], "relaxed_in": "r²SCAN", "starting_structure": "a guess, made by putting other elements into another crystal's structure, and relaxing or resizing it with learned potentials"}, "values": {"refractive_index_at_long_wavelengths": 2.15, "electronic_permittivity": 4.6, "refractive_index_at_589_nm": 2.22, "refractive_index_at_589_nm_by_polarisation": {"along a": 2.16, "along b": 2.22, "along c": 2.29}, "birefringence_at_long_wavelengths": 0.12, "birefringence_at_589_nm": 0.131, "abbe_number": null, "onset_of_direct_absorption_at_1_per_μm_eV": 2.36, "onset_above_band_gap_eV": 0.8, "onset_of_direct_absorption_at_10_per_μm_eV": 3.38, "direct_absorption_at_589_nm_per_μm": 0.032, "efficiency_of_an_ideal_solar_cell_0.5_μm_thick_by_direct_absorption_percent": 7.9}, "ground_state": {"method": "r²SCAN", "program": "dft", "energy_above_hull_meV_per_atom": 0, "magnetic_order": "antiferromagnetic"}, "notes_on_the_results": {"notes": ["Every transition is moved up by 1.21 eV, which makes the least direct gap 1.59 eV, as in HSE06. The band gap in HSE06 is 1.57 eV, and without phonons nothing is absorbed between the two.", "The transition across r²SCAN's least direct gap is forbidden or nearly so: its Kane energy 2|p|²/m is under 0.01 eV. No transition at that point up to 3.0 eV higher has a mean Kane energy of 1 eV.", "Direct absorption that is under 1 per μm, but can still matter in a thick piece, begins at the least direct gap of 1.59 eV.", "Some polarisation reaches 1 per μm at 1.59 eV, but from 2.48 to 3.02 eV none does, and only at 3.18 eV do they all. By axis, it is first reached at 2.35 eV along a, 3.08 eV along b and 1.59 eV along c. In between, the strongest absorption falls back to 0.00 per μm, at 2.63 eV.", "Up to 9 eV, the mean ε₂, smoothed by 0.1 eV, has 5 peaks, of which the lowest in energy and the most prominent are 0.24 at 2.4 eV, 1.9 at 4.2 eV, 5.5 at 7.0 eV and 6.0 at 8.4 eV.", "Light of 589 nm lies above the direct gap, so the index there is the real part of a complex one, which we haven't tested and which can change fast with the wavelength. The mean index rises by 0.0553 from 656 to 486 nm, for an Abbe number of 22.1, which doesn't count, since the crystal absorbs at or near those wavelengths.", "Sunlight (AM1.5G) offers 26.7 mA/cm² above the band gap of 1.57 eV, of which a film 500 nm thick on a mirror, with no reflection at its front, absorbs 7.0. With only the radiative loss of a perfect absorber with that gap, a film's efficiency would be 7.9%. That is as uncertain as the absorption near the edge.", "The shift exceeds the gap that it corrects, so the strength of the absorption near the edge is uncertain. Where that absorption is strong, the index is uncertain too, even at long wavelengths. In a magnet one shift for all transitions is crude, and those within an ion's own shell, which colour many such crystals, are missing. If p, d or f levels of Ir form a band edge, spin–orbit coupling mixes them, which can brighten a weak or forbidden transition, though not one that parity forbids, and can shrink the spread between polarisations.", "A weaker band lies below the main absorption, and the onset at 1 per μm may be either's.", "HSE06 can hold up moments and open a false gap in a compound of a 4d or 5d metal that is really a metal, as many ruthenates and molybdates are.", "The remaining notes are on the crystal's structure and ground state.", "The ground state's band edges weren't searched for again with spin–orbit coupling, so its gap with that may be too wide.", "Without a U, the gap in r²SCAN of a compound with moments on an open d shell can be several times too narrow."]}, "run_times": {"this_property": ["HSE06 single point with band energies (68 atoms, 6 k-points, bands at 2 k-points, spin-polarised): 3.2 min on 32 vCPUs (AMD EPYC).", "r²SCAN single point with independent-particle optics (68 atoms, 48 k-points, 633 bands, k·p interpolation between the k-points, spin-polarised): 12 min on 16 vCPUs (AMD EPYC).", "r²SCAN single point with independent-particle optics (68 atoms, 48 k-points, 1 k-point for the optics, 218 empty bands, spin-polarised): 17 min on 16 vCPUs (AMD EPYC).", "Together these used 9.6 vCPU-hours."]}}